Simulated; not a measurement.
{"formula": "C5H6MnN2O6", "space_group": "P2_1/c", "property": "effective masses", "method": {"name": "r²SCAN+U+rVV10 without spin–orbit coupling or phonons, as the bare bands' conductivity masses, averaged over each edge's carriers at 300 K", "program": "The DFT code and BoltzTraP2 26.3.1"}, "notes": ["A carrier's mass is the harmonic mean over directions.", "The distance to the next band is the least at one k-point, among the states within 0.1 eV of the edge.", "The moments are held in their order, which a real crystal may have lost at 300 K. Another order, even of nearly the same energy, can halve or double a heavy mass.", "Values are capped at 50 mₑ. A heavier mass is only rough, and the interpolation's noise can make it far too light.", "These masses can depend strongly on the U, and with the same U two codes differed by a quarter in one of our tests. Real carriers in such a crystal may hop as small polarons, which are left out.", "Coordinates of k are in the reciprocal axes of the conventional cell.", "The remaining notes are on the crystal's structure and ground state.", "In our tests on oxides of divalent Mn or Ni, the gap in r²SCAN with a U was mostly too narrow, by up to 1.8 eV.", "r²SCAN+U+rVV10 can choose the wrong magnetic order, or give one to a crystal that really has none."], "caution": "Some of these results are doubtful; see the notes after them.", "values": {"electron_mass_mₑ": 15, "electron_masses_by_direction_mₑ": {"at 6° from the normal to the bc plane": 10, "along b": 12, "at 6° from c": "over 50"}, "electron_density_of_states_mass_mₑ": 12, "effective_density_of_conduction_states_at_300_K_per_cm3": 1e+21, "conduction_bottom_at": "zone-boundary point k = (0.5, 0, 0)", "distance_to_the_next_conduction_band_of_its_spin_eV": 0.0, "hole_mass_mₑ": 13, "hole_masses_by_direction_mₑ": {"at 15° from c": 8.1, "at 15° from the normal to the bc plane": 11, "along b": "over 50"}, "hole_density_of_states_mass_mₑ": 9.2, "effective_density_of_valence_states_at_300_K_per_cm3": 7e+20, "valence_top_at": "zone-boundary point k = (0.5, 0, 0)", "distance_to_the_next_valence_band_of_its_spin_eV": 0.0}, "structure": {"cell": {"a": 6.304, "b": 6.07, "c": 19.843, "beta": 91.52}, "sites": [["Mn", "4e", 0.0769, 0.1604, 0.2993], ["C", "4e", 0.1014, 0.6482, 0.3473], ["C", "4e", 0.1763, 0.5136, 0.4052], ["C", "4e", 0.2167, 0.5611, 0.4733], ["C", "4e", 0.2853, 0.1372, 1.001], ["C", "4e", 0.3473, 0.21, 0.0701], ["O", "4e", 0.0514, 0.5393, 0.2941], ["O", "4e", 0.0939, 0.6476, 0.8533], ["O", "4e", 0.2572, 0.6809, 0.1683], ["O", "4e", 0.3369, 0.0733, 0.1174], ["O", "4e", 0.3731, 0.1782, 0.2488], ["O", "4e", 0.4036, 0.0917, 0.5759], ["N", "4e", 0.2185, 0.1988, 0.8923], ["N", "4e", 0.2826, 0.2137, 0.4503], ["H", "4e", 0.1966, 0.7151, 0.4995], ["H", "4e", 0.2846, 0.6813, 0.6437], ["H", "4e", 0.3068, 0.5623, 0.1381], ["H", "4e", 0.3518, 0.0613, 0.4508], ["H", "4e", 0.3832, 0.1483, 0.2002], ["H", "4e", 0.5138, 0.1743, 0.2707]], "relaxed_in": "r²SCAN+U+rVV10 (U = 1.7 eV on Mn)", "starting_structure": "a measured one from the Crystallography Open Database"}, "ground_state": {"method": "r²SCAN+U+rVV10", "program": "dft", "energy_above_hull_meV_per_atom": 146, "magnetic_order": "antiferromagnetic"}, "notes_on_the_results": {"notes": ["Electrons, whose edge lies at the zone-boundary point k = (0.5, 0, 0): 10.1 mₑ at 6° from the normal to the bc plane, 12.4 along b and 52 at 6° from c, with a harmonic mean of 15.1. Their density-of-states mass, with all bands and valleys, is 11.9 mₑ. At the edge's own wavevector, the next band of its spin lies 0.03 eV higher. Among the states within 0.1 eV of the edge, that vertical distance falls to zero.", "Holes, whose edge lies at the zone-boundary point k = (0.5, 0, 0): 8.07 mₑ at 15° from c, 10.7 at 15° from the normal to the bc plane and 72 along b, with a harmonic mean of 13.0. Their density-of-states mass, with all bands and valleys, is 9.22 mₑ. At the edge's own wavevector, the next band of its spin lies 0.05 eV lower. Among the states within 0.1 eV of the edge, that vertical distance falls to zero.", "The interpolation failed our checks on a uniform k-mesh of 84 points, so these masses are from one of 196, with any finer points near the band edges."], "on_the_method": {"known_error": "We have no test on magnets or on bands as narrow as its electrons' and holes', whose masses depend strongly on the functional and the U, and whose real carriers often hop as small polarons."}}, "run_times": {"this_property": ["r²SCAN+U+rVV10 single point with band energies, 11 runs (80 atoms, 50 k-points, spin-polarised): from 39 s (bands at 1 k-point) to 11 min (bands at 320 k-points) on 16 vCPUs (AMD EPYC), summing to 67 min.", "BoltzTraP2, band interpolation and Boltzmann transport, 2 runs (80 atoms, 20 bands): 6 s (112 irreducible k-points) and 9 s (727 irreducible k-points) on 4 vCPUs (Intel Xeon).", "Together these used 18 vCPU-hours."]}}